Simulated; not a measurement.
{"film": "amorphous In–Ga–Zn oxide (In:Ga:Zn = 2:2:1)", "defect": "one added H", "method": "Plane-wave PAW DFT in VASP 6.6.1, with the potentials In_d, Ga_d_GW, Zn, O and H, at 450 eV, in a periodic amorphous cell of about 72 metal atoms, made self-consistent at the one k-point (¼, ¼, ¼). Each run begins with a rough one in PBEsol, which in a charged cell gives a BRMIX warning, as it starts from neutral atoms. Every run is a single point at a structure that r²SCAN relaxed in our DFT code, in a cell that a learned potential had quenched. A defect's structure is a minimum from a search about one site. It needn't be the lowest there, nor its charge the stable one. The cell has one defect for about 100 O, and a uniform background cancels any charge. Its O are matched to the perfect film's by the least movement, which also names any vacant site, and a distance from the defect is from the nearest of that site and its H. r²SCAN and LAK are meta-GGAs, and HSE06 is a screened hybrid. A shift is a core electron's binding energy, as XPS sees it, less its element's mean in the perfect cell. An initial-state shift has no hole, and is that of the depth of r²SCAN's 1s level, for the metals too. A shift with the hole comes from the cost in total energy of taking an electron from one atom's O 1s, In 3d, Ga 2p or Zn 2p shell and out of the cell, while the valence electrons relax, without spin, and the atoms and the other core electrons are held. That cost less the 1s level's depth is set against its mean over eight O, or two atoms of that metal, drawn at random from the perfect cell, and the difference is added to the initial-state shift. A defect's cell is aligned with the perfect one on the levels of the half of the atoms that lie furthest from the defect. The atoms described are any hydroxyl's O, the nearest metal to any H on metal and, where electrons are trapped, the nearby metal or pair of metals whose spheres gain most s electrons in r²SCAN. Beside an H, those must also match the metals that hold the electrons in our DFT code. If that leaves no O or no metal, the most changed one is added, which is that within 4 Å whose 1s level the defect moves most, up or down. In, Ga and Zn count as bonded to O within 2.65, 2.35 and 2.5 Å, and to H within 2.45, 2.2 and 2.25, and H to O within 1.3.", "film's_making": "The film is modelled by 8 cubic, periodic and stoichiometric cells of 168 atoms, with no surface and no hydrogen of their own. A learned potential cooled each from a melt, at 10 K/ps from 1,900 to 700 K, at no pressure. r²SCAN relaxed the cells to zero pressure, though a cube keeps a shear stress of about 1 GPa, and aged them: it put a vacancy (neutral, and +2) or a proton at each O, or a hydride beside each metal atom, relaxed, undid that and relaxed again, and kept any form that was over 0.04 eV lower with no O–O or metal–metal bond. A wider search can still find lower ones. A sputtered or ALD film isn't made so, and its structure may differ.", "known_errors": "An initial-state shift can have the wrong sign beside a defect: in our first 450 or so defects, r²SCAN's hole added 0.4 to 1.0 eV at a hydroxyl, and took 0.3 to 1.0 eV from a metal with trapped electrons, 0.2 ± 0.1 from a hydride's metal and 0.1 ± 0.2 from an O beside a vacancy. Beside a charged defect that was alone, with no free carriers, the shifts would be roughly 0.2 eV higher for each positive charge and lower for each negative one, which can be 100% of them, and that isn't added. The few drawn atoms leave the zero of the shifts with a hole unsure by about 0.04 eV, or 8% of a shift of 0.5 eV. In five defects' cells, a cutoff of 600 eV or four k-points moved r²SCAN's shifts by at most 0.01 eV, or 2% of their mean size. Between gases, such shifts were within about 5% of those of PySCF with all electrons, though each metal had only two or three gases. No larger cell was tried, and no second code has repeated a film.", "lab_check": "Against hydroxyls' measured O 1s shifts in eight crystalline hydroxides and oxyhydroxides, r²SCAN's were 14% (0.16 eV) off on average, mostly too small, which passes our bar of 25%. LAK's and HSE06's were 12% off. In amorphous InGaZnO₄, ZnGa₂O₄ and ZnAl₂O₄, seven separations of O 1s from a metal's line, less the same in that metal's own oxide, were 92% (0.23 eV) off in r²SCAN, which misses that bar, though the sources themselves scatter by 0.1 to 0.3 eV. The shifts of metal–metal bonds in GaSe and InSe had the right sign and were 33% too small, but are too few for a test. No shift at a vacancy or a hydride was checked.", "series": "XPS shifts: added H atoms in amorphous In–Ga–Zn oxide (In:Ga:Zn = 2:2:1)", "cell": {"name": "cell 5, site 90", "atoms_with_no_defect": "In28 Ga28 Zn14 O98", "side_Å": 12.82, "film's_density_g/cm³": 5.88}, "charge": "+1", "hydrogen_is": "a hydroxyl", "atoms_within_4_Å_of_the_defect_or_described_below,_by_their_numbers_in_this_cell,_xyz_in_Å": "H 168: 0.00 0.00 0.00; O 154: 0.75 -0.24 0.59; O 102: -1.04 0.63 -1.19; Zn 62: 1.52 1.59 0.73; Zn 60: -0.76 -1.08 -2.12; In 12: 0.16 -0.70 2.61; O 106: 1.50 2.02 -1.27; Ga 36: -0.21 2.03 -1.99; O 80: 0.03 2.52 1.47; Ga 45: -2.91 -0.01 -0.89; O 81: -2.24 -1.76 -1.13; Zn 56: 2.14 0.14 -2.21; O 90: -1.64 -1.91 1.88; O 147: -2.99 0.82 0.80; Ga 52: -1.78 2.13 1.66; O 167: 1.03 -1.67 -2.58; Zn 61: -1.57 -2.98 0.24; O 76: -1.54 0.64 2.96; O 156: 3.36 -0.47 -0.81; O 145: 1.71 -2.09 2.38; Ga 29: -2.89 -0.53 2.17; In 11: 3.23 -1.28 1.13; O 96: 0.21 -3.69 -0.07; O 104: 3.35 1.46 1.21; O 130: 1.56 0.62 3.51", "about_this_form": ["The film doesn't go back once this defect is undone, so its changes include a lasting rearrangement."], "atoms": [{"line": "O 1s of atom 154", "is": "a hydroxyl's O", "neighbours_(and_how_many_O_each_metal_has)": "Zn at 1.99 Å (4 O), In at 2.15 Å (6 O); H at 0.986 Å", "from_the_defect_Å": 0.99, "in_the_perfect_film": "Zn at 1.96 Å (4 O), Zn at 1.97 Å (4 O), In at 2.18 Å (6 O), In at 2.23 Å (5 O)", "moved_from_there_Å": 0.29, "initial-state_shift_in_r²SCAN_eV": 0.06, "of_which_the_change_from_the_perfect_film_eV": 0.23, "shift_with_the_hole_eV": {"r²SCAN": 0.7, "LAK": 0.84, "HSE06": 0.67}}, {"line": "Zn 2p of atom 60", "is": "the most changed metal within 4 Å", "neighbours": "O at 1.90, 1.94, 1.97 and 2.01 Å; nearest metal Ga at 2.67 Å", "from_the_defect_Å": 2.49, "in_the_perfect_film": "O at 1.95, 1.96, 1.98 and 2.01 Å; nearest metal Ga at 2.77 Å", "moved_from_there_Å": 1.34, "initial-state_shift_in_r²SCAN_eV": 0.45, "of_which_the_change_from_the_perfect_film_eV": 0.45, "shift_with_the_hole_eV": {"r²SCAN": 0.33, "LAK": 0.25, "HSE06": 0.34}}], "other_atoms_within_4_Å": {"columns": "the atom (and its neighbours), its distance from the defect in Å, its initial-state shift in r²SCAN, and the change in that from the perfect film, in eV", "rows": ["O 102 (Ga2Zn) 1.70 0.17 0.56", "Zn 62 (4 O) 2.32 -0.26 0.13", "In 12 (6 O) 2.70 -0.57 -0.02", "O 106 (InGaZn2) 2.82 0.74 0.07", "Ga 36 (4 O) 2.86 0.50 0.24", "O 80 (Ga2Zn) 2.91 -0.11 0.02", "Ga 45 (5 O) 3.04 0.41 0.40", "O 81 (InGaZn2, was GaZn2) 3.06 0.07 0.62", "Zn 56 (4 O) 3.08 0.63 0.08", "O 90 (In2GaZn) 3.14 0.13 0.06", "O 147 (Ga3) 3.20 0.77 0.22", "Ga 52 (5 O) 3.23 0.26 0.05", "O 167 (InGaZn2) 3.24 1.02 0.19", "Zn 61 (4 O) 3.38 0.17 0.12", "O 76 (In2Ga2) 3.40 -0.09 0.10", "O 156 (InGaZn2) 3.49 0.27 0.17", "O 145 (In2Ga) 3.60 -0.59 0.25", "Ga 29 (5 O) 3.65 0.23 0.06", "In 11 (5 O) 3.66 0.09 0.30", "O 96 (In2GaZn) 3.70 0.30 0.05", "O 104 (GaZn2) 3.85 -0.07 0.11", "O 130 (InGaZn) 3.89 -0.31 0.03"]}, "initial-state_shifts_in_r²SCAN_of_the_cell's_97_O_other_than_a_hydroxyl's": {"mean_change_from_the_perfect_film_of_the_13_within_4_Å_eV": 0.19, "greatest_eV": {"here": 1.02, "at_the_same_sites_in_the_perfect_film": 0.89}, "number_over_+0.8_eV": {"here": 2, "at_the_same_sites_in_the_perfect_film": 2}}, "rough_addition_to_the_shifts_beside_the_defect_if_it_were_alone,_with_no_background_or_free_carriers,_as_a_point_charge_in_the_film's_calculated_static_permittivity_eV": 0.21, "mean_seconds_for_one_hole_on_16_vCPUs,_with_the_last_two_starting_from_r²SCAN's_orbitals": {"the start in PBEsol": 312, "r²SCAN": 554, "LAK": 619, "HSE06": 2974}, "run_times": ["r²SCAN ground state, with core levels and field gradients, in VASP, 2 runs (168 to 169 atoms): 591 to 788 s each on 16 vCPUs (AMD EPYC, Intel Xeon).", "single points with a core hole in r²SCAN, then LAK, then HSE06, in VASP, 2 runs (169 atoms): 3,991 to 4,928 s each on 16 vCPUs (AMD EPYC).", "LAK ground state, with core levels and field gradients, in VASP (169 atoms): 899 s on 16 vCPUs (AMD EPYC).", "HSE06 ground state, with core levels and field gradients, in VASP (169 atoms): 3,922 s on 16 vCPUs (Intel Xeon)."]}